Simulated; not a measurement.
{"formula": "YCuGa4", "space_group": "Cmcm", "property": "Bader charges", "method": {"name": "r²SCAN, with Bader's analysis of the density", "program": "our DFT code", "known_error": "In our tests on over 100 crystals, our DFT code's and VASP's mean charges of an element differed by 0.01 e in the median, and by about 0.3 e at most, in perchlorates, where our DFT code's match a calculation with all the electrons."}, "notes": ["Sites are numbered by element in the order of the structure's list, and are given only where an element's atoms differ by 0.05 e or more.", "A Bader charge is not an oxidation state: in a salt it's usually smaller, and in an alloy it also counts how the atoms share the space.", "Our own script averages the atoms' charges, and gives any maximum of the density on a bond between two like atoms of a non-metal or metalloid to those atoms.", "Electrons between the atoms, as in an electride, count as an atom's unless the density has a maximum there."], "structure": {"cell": {"a": 4.064, "b": 15.517, "c": 6.625}, "sites": [["Y", "4c", 0, 0.387, 0.25], ["Cu", "4c", 0, 0.7284, 0.25], ["Ga", "4a", 0, 0, 0], ["Ga", "4c", 0, 0.5732, 0.25], ["Ga", "8f", 0, 0.1818, 0.0525]], "relaxed_in": "r²SCAN", "starting_structure": "a calculated one from the Alexandria database"}, "values": {"mean_charges_e": {"Y": 1.61, "Cu": -0.55, "Ga": -0.27}, "charges_of_unlike_sites_e": {"Ga1": -0.4, "Ga2": -0.26, "Ga3": -0.2}, "mean_basin_volumes_Å3": {"Y": 15.9, "Cu": 14.9, "Ga": 18.4}}, "ground_state": {"method": "r²SCAN", "program": "our DFT code", "energy_above_hull_meV_per_atom": 40, "magnetic_order": "none"}, "notes_on_the_results": {"notes": ["The remaining notes are on the crystal's structure and ground state.", "The crystal's relaxation began in space group P2_1/m with 12 atoms in the primitive cell, and ended within 0.03 Å of the higher symmetry of space group Cmcm."]}, "run_times": {"this_property": ["Our DFT code, r²SCAN single point with Bader charges (12 atoms, 400 k-points): 22 s on 16 vCPUs (AMD EPYC)."]}}